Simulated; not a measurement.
{"formula": "Sr3SbN", "space_group": "P6_3/mmc", "property": "band gap", "method": {"name": "HSE06, without phonons or spin–orbit coupling, but for the values that name the coupling", "program": "dft", "known_error": "In our tests on 150 semiconductors to which it gave 1 to 4 eV, HSE06 missed the measured gap by 0.3 eV on average, and was up to about 1 eV too narrow in ionic ones."}, "notes": ["The change that spin–orbit coupling makes to the gap is from HSE06 made self-consistent with it.", "In our tests on 16 gaps under 4 eV, HSE06 with the coupling was 0.2 eV narrower than measured on average, and it can be 1 eV narrower in an ionic crystal."], "structure": {"cell": {"a": 7.191, "c": 6.295}, "sites": [["Sr", "6h", 0.8439, 0.6878, 0.25], ["Sb", "2c", "1/3", "2/3", 0.25], ["N", "2a", 0, 0, 0]], "relaxed_in": "r²SCAN+rVV10", "starting_structure": "a calculated one from the Alexandria database"}, "values": {"band_gap_eV": 1.51, "gap_type": "direct", "valence_top_at": "Γ", "conduction_bottom_at": "Γ", "least_direct_gap_eV": 1.51, "band_gap_with_spin_orbit_eV": 1.45, "least_direct_gap_with_spin_orbit_eV": 1.45}, "measured": ["Measured on Sr3SbN (Pm-3m): band gap 1.15 eV (powder, diffuse reflectance).", "Measured on Sr3SbN (Pm-3m): optical gap 1.15 eV (at an unstated temperature, by diffuse reflectance, on a powder)."], "ground_state": {"method": "r²SCAN+rVV10", "program": "dft", "energy_above_hull_meV_per_atom": 28, "band_gap_eV": 1.19, "band_gap_with_spin_orbit_eV": 1.16, "magnetic_order": "none"}, "notes_on_the_results": {"notes": ["The remaining notes are on the crystal's structure and ground state.", "The crystal lies 28 meV per atom above another structure of this formula, one from the Materials Project in space group Pm-3m."]}, "run_times": {"this_property": ["HSE06 single point with band energies, 2 runs (10 atoms, bands at 1 k-point): 11 s (3×3×3 k-mesh) and 18 s (80 k-points) on 16 vCPUs (AMD EPYC).", "HSE06+SOC single point with band energies (10 atoms, 3×3×3 k-mesh, bands at 1 k-point): 60 s on 16 vCPUs (AMD EPYC).", "Together these used 24 vCPU-minutes."]}}